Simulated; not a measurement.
{"formula": "TiCuAl2", "space_group": "P4/mmm", "property": "electric field gradients and quadrupole couplings", "method": {"name": "r²SCAN", "program": "dft", "known_error": "In our tests on 74 crystals, 83 quadrupole couplings of various elements lay typically 10% from the measured ones, and within 25% four times in five, though small ones can be far off."}, "notes": ["The gradients are for atoms at rest. Vzz is the tensor's principal value of largest size. A coupling is the size of eQVzz/h, for the isotope's tabulated quadrupole moment Q (Stone, IAEA, INDC(NDS)-0833, 2021)."], "caution": "Some of these results are doubtful; see the notes after them.", "structure": {"cell": {"a": 2.861, "c": 7.057}, "sites": [["Ti", "1a", 0, 0, 0], ["Cu", "1b", 0, 0, 0.5], ["Al", "2h", 0.5, 0.5, 0.2767]], "relaxed_in": "r²SCAN", "starting_structure": "a calculated one from the Alexandria database"}, "values": {"sites": {"Ti": {"Vzz_1e21_V_per_m2": 3.81, "asymmetry": 0.0, "isotope": "49Ti", "quadrupole_coupling_size_MHz": 22.7, "highest_NQR_line_MHz": 4.87}, "Cu": {"Vzz_1e21_V_per_m2": 0.48, "asymmetry": 0.0, "Vzz_axis": "along c", "isotope": "63Cu", "quadrupole_coupling_size_MHz": 2.55, "highest_NQR_line_MHz": 1.27}, "Al": {"Vzz_1e21_V_per_m2": -0.7, "asymmetry": 0.0, "isotope": "27Al", "quadrupole_coupling_size_MHz": 2.47, "highest_NQR_line_MHz": 0.742}}}, "ground_state": {"method": "r²SCAN", "program": "dft", "energy_above_hull_meV_per_atom": 47, "magnetic_order": "none"}, "notes_on_the_results": {"notes": ["By Löwdin's projections, Cu's d orbitals hold 9.71 electrons, and dxy + dx²−y² − (dxz + dyz)/2 − dz² is 0.00, with z along the axis of Vzz. These counts move charge from anions to cations, so they compare only between sites with like neighbours, and to about 0.03 electron. A positive imbalance makes Vzz more positive, but uneven p orbitals, which aren't counted, often outweigh it.", "At Ti and Al, a coarser mesh of k-points may change the gradient by up to a quarter, or by 0.04 × 10²¹ V/m² where it is small.", "The remaining notes are on the crystal's structure and ground state.", "The crystal lies 47 meV per atom above another structure of this formula, one from OQMD in space group P4/mmm too but with its atoms arranged differently."]}, "run_times": {"this_property": ["r²SCAN single point with electric field gradients (4 atoms, 17,248 k-points): 17 s on 16 vCPUs (Intel Xeon).", "r²SCAN single point with electric field gradients (4 atoms, 6,400 k-points): 29 s on 4 vCPUs (Intel Xeon).", "r²SCAN single point (4 atoms, 3,610 k-points): 24 s on 4 vCPUs (Intel Xeon).", "Together these used 8.1 vCPU-minutes."]}}